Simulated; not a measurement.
{"formula": "NpCoBeP2", "space_group": "I-4m2", "property": "optical response and colour of a metal", "method": {"name": "r²SCAN", "program": "dft", "known_error": "In our tests on 21 metals, its reflectance near 633 nm missed the measured one by 4 percentage points in the median, but by 19 to 28 in copper, TiN and AuAl₂, and in an earlier test by 38 in VN."}, "notes": ["The spectrum is that of independent particles, without local fields or spin–orbit coupling. The free electrons' damping isn't calculated, but taken as 0.1 eV. The transitions between bands are smeared by 0.1 eV, and their lifetimes, which would smooth peaks and dips, are left out.", "A reflectance is a flat surface's at normal incidence, and the colour is that of its mirror reflection in daylight. They and ε are means over polarisations. The film is free-standing and has that mean ε, and the sunlight is AM1.5G. The sphere is far smaller than the wavelength, and a value for a range is a mean over photon energy.", "The lowest plasmon is taken as the first energy at which ε₁ rises through zero with an ε₂ under 2, or under 5 if that zero is sharp. The strongest peak of energy loss can lie far higher. Over 8 eV ε₁ often grazes zero, so the plasmon can be many eV wide, and another zero could have counted. Its energy hasn't been tested against measurement.", "The remaining notes are on the crystal's structure and ground state.", "r²SCAN puts the magnetic metals Cr, Fe and Co too low in energy beside many of their compounds, so one that has been made can seem unstable, most of all where that element is among its competing phases.", "A partly filled 5f shell has several states in r²SCAN, and a calculation can end in one that is up to 0.1 eV per atom above the lowest, with another gap and another ranking of the magnetic orders. In our tests, r²SCAN's volumes for metals with moments on uranium, plutonium or americium ran from 6% too small to 15% too large.", "The ground state's moments on neptunium are the spins alone, without the orbital moments that spin–orbit coupling brings. The real moments on neptunium, and their order, may be quite different, and in many such metals they vanish.", "DFT can miss strong correlation in the 5f bands of neptunium, so the real states at the Fermi level may be quite different.", "r²SCAN can give a metal moments that are too large, or that the real one lacks, and can choose the wrong order."], "caution": "Some of these results are doubtful; see the notes after them.", "structure": {"cell": {"a": 3.638, "c": 10.728}, "sites": [["Np", "2a", 0, 0, 0], ["Co", "2c", 0, 0.5, 0.25], ["Be", "2d", 0, 0.5, 0.75], ["P", "4e", 0, 0, 0.3656]], "relaxed_in": "r²SCAN", "starting_structure": "a calculated one from the Alexandria database"}, "values": {"unscreened_plasma_energy_of_free_electrons_eV": 3.32, "polarisation_of_plasmon_and_onset": "along c", "lowest_plasmon_eV": 18.33, "interband_onset_eV": null, "reflectance_percent": {"450 nm": 45, "550 nm": 47, "633 nm": 51, "650 nm": 51}, "permittivity_at_633_nm": {"ε1": 1.2, "ε2": 18}, "interband_ε2": {"0.5 eV": 36, "0.75 eV": 26, "1 eV": 28, "1.25 eV": 29, "1.5 eV": 26, "2 eV": 17, "3 eV": 11, "5 eV": 9.8}, "colour_CIELAB": {"L*": 75, "a*": 1, "b*": 3, "C*": 3}, "sunlight_absorbed_by_an_opaque_piece_percent": 47, "daylight_through_a_10_nm_film_percent": 28, "width_of_hyperbolic_range_eV": null, "absorption_of_a_small_sphere_in_water_um2_per_um3": {"400 to 700 nm": 16, "700 to 1350 nm": 5.1}, "mean_interband_ε2_from_800_to_2500_nm": 28}, "ground_state": {"method": "r²SCAN", "program": "dft", "energy_above_hull_meV_per_atom": 65, "magnetic_order": "ferromagnetic", "kind_of_order_is_decided_in_this_method": false}, "notes_on_the_results": {"notes": ["The free electrons' plasma energy is 3.32 eV (3.2 across c and 3.5 along c). The plasmon is given for light polarised along c, where the crystal conducts best. That polarisation's ε₁ first rises through zero at 0.89 eV, but with an ε₂ of 23 that is too damped to count as a plasmon. The lowest zero that is sharp, or has little loss, is the plasmon at 18.33 eV.", "For light polarised along c, the ε₂ of the transitions between bands is already over 1 at 0.3 eV, the lowest energy that is looked at, so no onset is given. A clear window, in which it stays under 1 just above the plasmon, is looked for only where the plasmon lies under 5 eV.", "At 633 nm, depending on the polarisation, the reflectance runs from 49 to 52%, a contrast of 3 points.", "The absorption of a small sphere of it in water has no strong, clear peak between 0.5 and 5 eV, but rises to 39 μm² per μm³ by 5 eV. The sphere's plasmon needs ε₁ near −3.5 and a small ε₂.", "From 5.34 eV to 7.25 eV, ε₁ is negative for one polarisation and positive for another, and that is the widest of several such stretches. But to count as hyperbolic it has to be larger in size than ε₂ in both, and no such range is 0.05 eV wide. Within that stretch it comes nearest at 6.51 eV, where ε is 2.4 + 9.5i across c and −2.5 + 9.0i along c.", "These are the figures of the magnetic order that is given, and can change much with that order. The plasma energy and colour can be far off if the moments are false. Correlation, which makes the electrons of a narrow f band heavier, is left out, so the real plasma energies are probably lower. Its magnetic order, with its orbitals, has less symmetry than the structure, and so adds to any difference between polarisations. Domains, or warmth, would average that part out. r²SCAN misplaces the f levels of Np, so the transitions from or to them are unreliable.", "The order of its spins splits polarisations that the structure makes alike, so its contrast between polarisations and any hyperbolic range may owe something to that order, and aren't given as values.", "The remaining notes are on the crystal's structure and ground state.", "The magnetic order is undecided, since an order that lay near or below parallel spins in rougher runs has no final run on this structure.", "A distortion to a lower symmetry strains the crystal by up to 0.5%, which is averaged out in the structure that is given.", "Spin–orbit coupling takes the ground state's density of states at the Fermi level from 0.50 to 0.64 per eV per atom."]}, "run_times": {"this_property": ["r²SCAN single point with independent-particle optics (5 atoms, 1,200 k-points, 40 empty bands, k·p interpolation between the k-points, spin-polarised): 25 min on 16 vCPUs (Intel Xeon)."]}}